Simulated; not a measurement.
{"material": "I4₁/amd Sn(100) on P-3m1 Ta₂C(01-11)", "family": "joints between two conductors", "design": {"substrate": "Ta2C", "film": "Sn", "fit": 1}, "method": "One abrupt interface between two stoichiometric slabs in vacuum, at 0 K, with the film strained to the substrate. Indices are on the axes of each space group's standard setting. Each crystal was relaxed beforehand in r²SCAN+rVV10 in VASP. The learned potential PET-MAD ranked its faces and endings, and with D3 chose the arrangement, and but for magnetic metals and some other magnets set the film's thinning and inner displacements and each slab's far face, which DFT holds as they are. r²SCAN+rVV10 in our DFT code (PAW, 480 eV, dipole correction) relaxed up to 6 Å on each side of the interface, and the same atoms of each slab alone, for up to three pairs of endings. The values are those of the pair with the highest work of separation less the cost of its two cuts, which is the potential's less what the bare slabs gain in DFT.", "check_against_measurements": {"summary": "The works were compared with published values for 30 pairs. The 6 pairs of solid elements, whose values rest on estimated surface energies, were 0.27 J/m² off (root mean square), but the 24 of a metal on a carbide, nitride or boride, mostly measured as liquid drops and then raised by 28% (the median by which the solid metals' calculated surface energies exceed their liquids' measured surface tensions), were 1.3 J/m² too high on average, and their differences hardly beat predicting none (1.15 against 1.26 J/m²). The work functions of 41 faces, nearly all of elements, were 0.31 eV off, and 0.11 eV too low on average. Works between other compounds, and the distance, are unchecked. About a fifth of the library was added after this comparison: most of its magnets, ordered alloys and semimetals, every crystal of over 24 atoms, and those with Pr, Nd or a noble gas.", "properties": {"work of separation": {"bar": "missed, with an error in a change of 1.18 J/m², against a bar of 0.45 and 1.44 for predicting no change", "least_change_taken_as_resolved": "1.45 J/m²"}, "contact potential": {"bar": "missed, with an error in a change of 0.41 eV, against a bar of 0.30 and 0.82 for predicting no change", "least_change_taken_as_resolved": "0.45 eV"}}}, "warnings": ["Nothing tests how far the two crystals would react in time, or whether this interface could be grown. Other faces, endings or oxygen contents can give very different values."], "caution": "Some of these results are doubtful; see the notes after them.", "substrate": {"formula": "Ta2C", "space_group": "P-3m1", "lattice_lengths_A": [3.103, 3.103, 4.935], "face": "(01-11)", "cells_in_the_ending": 1, "outer_planes_before_relaxing": "TaC, Ta at 0.4 Å, TaC at 2.5 Å, Ta at 2.7 Å", "on_the_relaxed_bare_face": "each element's outermost atom lies at a depth of 0.0 Å for C and 0.1 Å for Ta", "bare_work_function_eV": 4.56}, "film": {"formula": "Sn", "space_group": "I4_1/amd", "lattice_lengths_A": [5.836, 5.836, 3.185], "face": "(100)", "cells_in_the_ending": 1, "outer_planes_before_relaxing": "Sn₂, Sn₂ at 2.9 Å", "note": "The lattice lengths are the unstrained crystal's, and the bare levels the strained film's.", "bare_work_function_eV": 4.07}, "fit": "2 cells of Sn(100) on 2 of Ta₂C(01-11), with [001] along [2-1-10], in 34.9 Å² and 46 atoms; the film is strained by −2.6% and −3.7% in the plane and +2.4% along its normal", "values": {"work_of_separation_J_per_m2": 2.39, "shortest_distance_across_A": 2.43, "contact_potential_eV": -0.49}, "standard_errors": {}, "definitions": {"work_of_separation_J_per_m2": "The energy to part the interface into two relaxed slabs, with the film still strained.", "shortest_distance_across_A": "The shortest distance between an atom of the substrate and one of the film.", "contact_potential_eV": "The film's work function less the substrate's, on the bare faces that join."}, "search": ["the learned potential PET-MAD, with D3's dispersion, relaxed 32 placings, and has a work of separation of 2.51 J/m² for this one", "Ta₂C ends, before relaxing and in one cell of its face, in TaC, Ta at 0.4 Å, TaC at 2.5 Å, Ta at 2.7 Å", "Sn ends, before relaxing and in one cell of its face, in Sn₂, Sn₂ at 2.9 Å"], "other_endings": [], "bonding": "shortest distance across 2.43 Å (Sn–C, the film's atom first); contacts within 1.17 times their covalent radii and 0.7 Å of both atoms' shortest: Sn–C 2.9 per nm² at 2.43 Å, Sn–Ta 28.7 per nm² at 2.86–3.29 Å", "structure": {"cell_A": [[3.103, 0.0, 0.0], [0.0, 11.238, 0.0], [0.0, 0.0, 34.56]], "symbols": "Ta C Ta Ta C Ta Ta C Ta Ta C Ta Ta C Ta Ta C Ta Ta C Ta Ta C Ta Ta C Ta Ta C Ta Sn Sn Sn Sn Sn Sn Sn Sn Sn Sn Sn Sn Sn Sn Sn Sn", "substrate_atoms": 30, "positions_from_the_learned_potential_A": [[0.0, 1.06, 6.79], [0.0, 5.23, 6.75], [1.55, 3.74, 7.05], [0.0, 5.38, 9.05], [1.55, 3.86, 9.17], [3.1, 2.33, 9.35], [1.55, 4.1, 11.35], [3.1, 2.57, 11.54], [1.55, 1.04, 11.73], [0.0, 2.8, 13.73], [1.55, 1.27, 13.91], [1.55, 5.36, 14.05], [1.55, 1.42, 16.05], [0.0, 11.16, 16.22], [3.1, 4.06, 16.43], [1.55, 6.68, 6.79], [1.55, 10.85, 6.75], [3.1, 9.36, 7.05], [1.55, 11.0, 9.05], [3.1, 9.48, 9.17], [1.55, 7.95, 9.35], [-0.0, 9.72, 11.35], [1.55, 8.19, 11.54], [3.1, 6.66, 11.73], [1.55, 8.41, 13.75], [3.1, 6.88, 13.95], [0.0, 10.98, 14.02], [3.1, 7.02, 16.14], [1.55, 5.52, 16.23], [1.56, 9.69, 16.37], [1.73, 2.62, 27.81], [2.93, 5.43, 27.81], [0.15, 5.43, 24.82], [1.4, 2.62, 24.82], [1.65, 2.62, 21.76], [2.98, 5.42, 21.9], [0.01, 5.5, 19.01], [1.55, 2.73, 18.72], [1.73, 8.24, 27.81], [2.93, 11.05, 27.81], [0.15, 11.05, 24.82], [1.4, 8.23, 24.82], [1.67, 8.24, 21.8], [2.98, 11.04, 21.82], [0.01, 11.1, 18.66], [1.54, 8.09, 18.75]], "relaxed_positions_A": [[0.0, 1.06, 6.79], [0.0, 5.23, 6.75], [1.55, 3.74, 7.05], [0.0, 5.38, 9.05], [1.55, 3.86, 9.17], [3.1, 2.33, 9.35], [1.55, 4.1, 11.35], [3.1, 2.57, 11.54], [1.55, 1.04, 11.73], [0.0, 2.8, 13.73], [1.55, 1.27, 13.9], [1.55, 5.35, 14.05], [1.55, 1.41, 16.03], [0.0, 11.18, 16.22], [3.1, 4.07, 16.41], [1.55, 6.68, 6.79], [1.55, 10.85, 6.75], [3.1, 9.36, 7.05], [1.55, 11.0, 9.05], [3.1, 9.48, 9.17], [1.55, 7.95, 9.35], [0.0, 9.72, 11.35], [1.55, 8.19, 11.54], [3.1, 6.66, 11.73], [1.55, 8.4, 13.74], [3.1, 6.88, 13.93], [0.0, 10.97, 14.03], [3.1, 7.03, 16.11], [1.55, 5.53, 16.24], [1.55, 9.68, 16.35], [1.72, 2.6, 27.8], [2.93, 5.41, 27.8], [0.14, 5.41, 24.81], [1.4, 2.59, 24.81], [1.64, 2.63, 21.71], [2.99, 5.42, 21.88], [0.02, 5.48, 19.02], [1.55, 2.71, 18.67], [1.72, 8.22, 27.8], [2.93, 11.03, 27.8], [0.14, 11.02, 24.81], [1.4, 8.21, 24.81], [1.64, 8.21, 21.76], [2.98, 11.03, 21.78], [0.0, 11.07, 18.65], [1.56, 8.06, 18.71]], "largest_force_eV_per_A": 0.018}, "notes_on_the_results": {"warnings": ["In the joined cell, through much of the slab of Sn, some distances between neighbours have changed by about 0.4 Å beyond any strain, so it may no longer have the structure that is named."]}, "run_times": ["structure search with the learned potential PET-MAD and D3 (46 atoms): 95 s on 16 vCPUs (AMD EPYC).", "r²SCAN+rVV10 relaxation of a slab in our DFT code, 3 runs (16 to 46 atoms): 43 to 72 s each on 16 vCPUs (AMD EPYC).", "r²SCAN+rVV10 single point of a slab in our DFT code, 3 runs (16 to 46 atoms): 20 to 57 s each on 16 vCPUs (AMD EPYC)."]}